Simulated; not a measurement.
{"formula": "Mn3O4", "space_group": "I4_1/amd", "property": "magnetic ground state among collinear orders", "method": {"name": "r²SCAN+U (U = 1.7 eV on Mn)", "program": "dft", "known_error": "On oxides and halides with a U in our tests, it told rightly whether a magnet has a net moment or is an antiferromagnet in 158 of 184, missed measured ordered moments by 0.3 μB on average, and gave an order to 10 of 11 that really have none."}, "notes": ["The moments are spins alone, and a site's is that within a sphere whose radius is about 0.4 of its atom's shortest bond.", "A label such as Mn1 counts that element's sites, in the structure's order.", "In our tests on oxides, the gap in r²SCAN with a U missed measured ones by 0.5 eV on average, and was about as often too wide as too narrow."], "caution": "Some of these results are doubtful; see the notes after them.", "structure": {"origin_choice": 2, "cell": {"a": 5.78, "c": 9.48}, "sites": [["Mn", "4a", 0, 0.75, 0.125], ["Mn", "8d", 0, 0, 0.5], ["O", "16h", 0, 0.0277, 0.258]], "relaxed_in": "r²SCAN+U (U = 1.7 eV on Mn)", "starting_structure": "a measured one from the Crystallography Open Database"}, "values": {"magnetic_order": "antiferromagnetic", "kind_of_order_is_decided_in_this_method": true, "net_moment_μB_per_formula_unit": 0.0, "site_moments_μB": {"Mn1": [4.03, -4.03], "Mn2": [3.35, -3.35], "O": [0.04, -0.04]}, "list_of_orders": [{"order": "the ground state's order (spins opposed in all of the Mn2–Mn2 pairs at 2.90 Å, half of the Mn1–Mn2 pairs at 3.46 Å and all of the Mn1–Mn1 pairs at 3.75 Å)", "energy_meV_per_magnetic_atom": -41}, {"order": "spins opposed in all of the Mn2–Mn2 pairs at 2.90 Å, half of the Mn1–Mn2 pairs at 3.46 Å and none of the Mn1–Mn1 pairs at 3.75 Å", "energy_meV_per_magnetic_atom": -37}, {"order": "spins opposed in half of the Mn2–Mn2 pairs at 2.90 Å, 3/4 of the Mn1–Mn2 pairs at 3.46 Å and none of the Mn1–Mn1 pairs at 3.75 Å", "energy_meV_per_magnetic_atom": -31}, {"order": "parallel spins", "energy_meV_per_magnetic_atom": 0}]}, "measured": ["The measured magnetic order is ferrimagnetic, at low temperature (quoted by Byrum et al., arXiv:1603.00843, 2016).", "The measured net moment is 1.85 μB per formula unit, the net moment of a spiral magnetic structure, on a single crystal (quoted by Kemei et al., arXiv:1407.2299, 2014).", "The measured ordered moment of its Mn atoms is 4.2 ± 0.1 μB, for Mn²⁺ on the tetrahedral site, the largest, at 10 K, by neutron diffraction, on a powder of the natural mineral (Baron et al., American Mineralogist, 1998).", "Another published value of the ordered moment of its Mn atoms is 4.65 μB, the largest, on the Mn²⁺ site, at 4.2 K, by neutron diffraction (quoted by Hirai et al., arXiv:1406.4486, 2014).", "A real order can be non-collinear, or repeat over a longer distance than any of the few arrangements that are calculated.", "A measured moment includes the orbital part, which a calculation without spin–orbit coupling leaves out.", "An ordered moment that is measured by neutrons includes the orbital part, and in an antiferromagnet is lowered by zero-point fluctuations of the spins, while a calculated one is the spin within a sphere.", "Measured: saturation moment per atom 0.2643 μB (spinel, single crystal, magnetometry).", "Measured: saturation moment per atom 0.264 μB (body-centred tetragonal)."], "ground_state": {"method": "r²SCAN+U", "program": "dft", "energy_above_hull_meV_per_atom": 0}, "notes_on_the_results": {"notes": ["By their coarse meshes of k-points, the list's energies can be several meV off.", "Spins are opposed in all of the Mn2–Mn2 pairs at 2.89 Å and in half at 3.13 Å. The spins form (110) layers 1.0 Å apart, two up and two down.", "This is the lowest state found from 12 collinear starts. The list's distances and energies, per Mn, are from rougher runs with fewer k-points, on the structure relaxed from parallel spins. With the two compared states relaxed and with the full k-points, this state lies 44 meV per Mn below parallel spins. The list leaves out further states, from −29 up.", "In its magnetic order, a distortion strains the crystal by up to 0.4% and shifts atoms by up to 0.02 Å, which is averaged out in the structure that is given.", "The electrons with a U may settle in several states, and this is the lowest that a search found in this cell."]}}